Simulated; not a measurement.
{"fragment": "MoI4", "formula": "MoI4", "face": "hexagonal MoSi₂(10-11)", "about": "Part of a network of reactions for the thermal atomic layer deposition of MoSi2 on itself. The slab was cut from the crystal at rev-vdW-DF2's lattice (a = 4.612, c = 6.600 Å), and is 6.8 Å thick, with its lowest 45% of atoms held and Si outermost. In rev-vdW-DF2 it had the lowest surface energy, by only 0.7%, of 24 endings of 6 low-index faces that aren't polar, each in its smallest cell, at chemical potentials midway between those of the film's equilibria with its two neighbouring solids. In rev-vdW-DF2's tests of this slab with Cl, CO and an adatom, a finer k-mesh than the energies' moved an energy of adsorption by up to 0.02 eV (1.5%), a wider cell (where the site was the same) by 0.02 eV (1.3%), and more held layers by 0.03 eV (2.0%), where the percentages are of those energies' mean size. The solid MoSi2 of a cycle's reactions is the usual form, against which this one's static energy is +0.028 eV an atom in rev-vdW-DF2. The film is taken to be this form of the crystal, though it may grow in another, or be amorphous.", "method": "Plane-wave PAW DFT. rev-vdW-DF2 made the structures and vibrations, from starts that learned potentials proposed, and r²SCAN+rVV10, optB88-vdW and RPBE are single points on those structures. optB88-vdW is close kin to rev-vdW-DF2, so their agreement shows little, and RPBE has no dispersion, so it binds large fragments too weakly. A star marks what is adsorbed. Each fragment is alone in its cell on a clean face, where a film that grows is crowded and rough. Energies are electronic, with no zero-point energy unless they say so. The slab is Mo18Si42, with its lowest 27 atoms held, in a cell of 1.07 nm² by 25 Å, with a dipole correction. Its k-mesh is 2×2 shifted for structures and 3×3 for energies, which are extrapolated from a Gaussian smearing of 0.2 eV. Each energy had a search for lower electronic states. rev-vdW-DF2's also tested for a magnet, and the other methods have spin only where it found one. Free molecules and solids were relaxed in rev-vdW-DF2 too, in cells and meshes of their own, and each method has one cutoff for them and the slab. Atoms count as bonded within 1.22 times the sum of their covalent radii plus 0.1 Å, and hollows of different stacking aren't told apart. Wavenumbers are with the slab held still, so by the reduced mass the stretch of a bond to one of its atoms is too low, by up to about half where that atom is much the lighter.", "search": "The learned potential PET-MAD relaxed 112 starts, which were made by bringing the free molecule down onto the face, and as that could put its centre on the slab, 72 more that were docked. It then tried 96 changes to the lowest. Another learned potential relaxed 144 more starts. DFT relaxed 5 of the proposed structures.", "known_errors": ["Against 9 binding energies of H, O and small molecules on Ru, Rh and Ir, derived from measurements, the mean absolute error was 0.33 eV (29% of the mean size) in rev-vdW-DF2, 0.49 (43%) in r²SCAN+rVV10, 0.33 (29%) in optB88-vdW and 0.29 (25%) in RPBE. In rev-vdW-DF2, all of them were too strong. RPBE's error is mostly that of NH₃ and two alkanes, which it binds too weakly or not at all. In rev-vdW-DF2, 7 differences between them of over 0.2 eV (0.61 on average) were 25% off, and 100% had the right sign. So rev-vdW-DF2 missed our pass mark (0.2 eV and 25%, with differences under 50% off and 85% right in sign). Trends between faces are barely tested. No measured case had a halogen, a precursor or a large ligand, or was on Mo or a compound.", "In all 26 whole reactions that were checked against tabulated enthalpies (of metal halides, carbonyls and RuO₄), all four methods put the way from the gaseous precursor to the film too far uphill, by a mean 1.6 to 1.9 eV a molecule (47% to 57% of the mean size). Their spread doesn't show this error, and how it's shared among the steps is unknown.", "A random 75 early fragments were searched again, about three times as hard and from another seed. In rev-vdW-DF2 that found a state over 0.1 eV lower (3% of a mean formation energy) in 6 of them, by at most 0.8 eV. The larger ones among them had had about 50 to 65 starts on PET-MAD, where later ones have 112."], "first_starts_that_became_something_else_on_PET-MAD": {"MoI3* + I*": 9, "MoI2* + 2 I*": 1}, "adsorption_energy_eV": {"reaction": "MoI4(g) → MoI4*", "unpaired_electrons_in_the_gas": 2, "rev-vdW-DF2": -3.66, "r²SCAN+rVV10": -3.66, "optB88-vdW": -3.42, "RPBE": -1.53, "range": "2.13 eV, 69% of their mean size (0.24 eV without RPBE)", "signs": "agree"}, "formation_energy_eV": {"reaction": "Mo(solid) + 4 HI(g) → MoI4* + 2 H2(g)", "rev-vdW-DF2": -4.6, "r²SCAN+rVV10": -5.01, "optB88-vdW": -4.69, "RPBE": -2.66, "range": "2.35 eV, 55% of their mean size (0.41 eV without RPBE)", "signs": "agree"}, "desorption": {"about": "Whole, by detailed balance with an ideal gas, assuming that every collision sticks with no barrier, on 15 sites a nm². It may react sooner. The adsorbate's atoms vibrate harmonically on a rigid slab, with imaginary modes and those under 50 cm⁻¹ raised to that, which understates the entropy of what is loosely bound.", "°C": [200, 300, 400], "rev-vdW-DF2_zero_point_change_on_adsorbing_eV": 0.03, "free_energy_of_adsorption_at_10_Pa_eV": {"rev-vdW-DF2": [-2.12, -1.81, -1.5], "r²SCAN+rVV10": [-2.11, -1.81, -1.5], "optB88-vdW": [-1.88, -1.57, -1.27], "RPBE": [0.02, 0.33, 0.63]}, "log10_rate_constant_per_s": {"rev-vdW-DF2": [-19.0, -12.4, -7.8], "r²SCAN+rVV10": [-19.0, -12.4, -7.8], "optB88-vdW": [-16.5, -10.3, -6.0], "RPBE": [3.7, 6.3, 8.2], "range": [22.7, 18.7, 16.0], "range_without_RPBE": [2.5, 2.1, 1.8]}}, "in_rev-vdW-DF2": {"bonded": "Mo to 1 Mo and 3 Si; I to 2 Si (×2); I to 1 Mo and 1 Si", "bonds_to_the_slab_Å": {"Mo1–Si(s)": [2.4, 2.43, 2.5], "Mo1–Mo(s)": [3.24], "I3–Si(s)": [2.68, 2.98], "I4–Mo(s)": [2.81], "I4–Si(s)": [3.08], "I5–Si(s)": [2.7, 2.92]}, "own_bonds_Å": {"Mo1–I2": 2.82, "Mo1–I3": 2.94, "Mo1–I4": 2.74, "Mo1–I5": 3.02}, "bader_charge_e": -0.72, "bader_charges_e": {"Mo1": 0.52, "I2": -0.43, "I3": -0.26, "I4": -0.27, "I5": -0.28}, "work_function_eV": {"clean": 5.07, "with_it": 5.08}, "d_band_centre_of_the_bonded_atoms_when_clean_eV": -0.1, "largest_move_of_a_slab_atom_Å": 1.04, "wavenumbers_cm-1": "32 38 46 58 69 73 84 92 105 111 113 118 185 221 241", "poses_and_their_eV_above_it_on_the_structures_mesh": [["Mo to 1 Mo and 3 Si; I to 2 Si (×2); I to 1 Mo and 1 Si", 0.0], ["Mo to 1 Mo and 4 Si; I to 1 Si; I to 2 Si (×3)", 0.22], ["Mo to 1 Mo and 4 Si; I to 1 Si; I to 2 Si; I to 1 Mo and 1 Si", 0.25]], "structure_Å": "Mo1 0.00 0.00 1.09; I2 -0.41 -0.56 3.82; I3 -1.90 2.09 1.92; I4 2.13 -1.70 1.38; I5 1.80 2.20 2.12; Mo(s) 2.31 -0.45 -1.13; Si(s) 0.31 1.26 -1.05; Si(s) -2.16 -0.22 0.06; Si(s) -0.72 -2.19 0.32; Si(s) -2.76 2.39 -0.60; Si(s) 1.40 3.57 -0.17; Si(s) 3.56 1.53 -0.11"}, "doubts": ["Some of these results are doubtful; see the notes after them."], "notes_on_the_results": {"doubts": ["It moves an atom of the slab by 1.04 Å, so it doesn't simply lie on the face as that was cut.", "In DFT 1 of its 5 starts didn't stay whole, and the lowest of those became MoI3* + I*, so this minimum may be a high and short-lived one, whose energy is no guide to how strongly the face binds it."]}, "run_times": ["a search for a fragment's poses with the learned potential PET-MAD (65 atoms): 976 s on 16 vCPUs (AMD EPYC).", "relaxations with a learned potential, and not DFT (65 atoms): 24 s on one shared H100.", "rev-vdW-DF2 relaxation of a slab, 6 runs (60 to 65 atoms): 35 to 450 s each on 16 vCPUs (AMD EPYC, Intel Xeon).", "rev-vdW-DF2 single point on a slab, with a search for lower electronic states, 3 runs (60 to 65 atoms): 21 to 309 s each on 16 vCPUs (AMD EPYC, Intel Xeon).", "r²SCAN+rVV10 single point on a slab, with a search for lower electronic states, 2 runs (60 to 65 atoms): 87 to 94 s each on 16 vCPUs (AMD EPYC, Intel Xeon).", "optB88-vdW single point on a slab, with a search for lower electronic states, 2 runs (60 to 65 atoms): 27 to 38 s each on 16 vCPUs (AMD EPYC, Intel Xeon).", "RPBE single point on a slab, with a search for lower electronic states, 2 runs (60 to 65 atoms): 33 to 74 s each on 16 vCPUs (Intel Xeon).", "rev-vdW-DF2 force constants of an adsorbate by finite differences in the DFT code (65 atoms): 189 s on 16 vCPUs (AMD EPYC)."]}